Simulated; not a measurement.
{"formula": "LaSiP3", "space_group": "P2_1/c", "property": "band gap", "method": {"name": "HSE06, without phonons or spin–orbit coupling, but for the values that name the coupling", "program": "dft", "known_error": "In our tests on 150 semiconductors to which it gave 1 to 4 eV, HSE06 missed the measured gap by 0.3 eV on average, and was up to about 1 eV too narrow in ionic ones."}, "notes": ["Coordinates of k are in the reciprocal axes of the conventional cell."], "values": {"band_gap_eV": 1.27, "gap_type": "indirect", "valence_top_at": "zone-boundary point k = (0.5, 0.5, −0.5)", "conduction_bottom_at": "Γ", "least_direct_gap_eV": 1.58, "least_direct_gap_at": "Γ", "band_gap_with_spin_orbit_eV": 1.27}, "structure": {"cell": {"a": 4.359, "b": 12.879, "c": 7.903, "beta": 93.63}, "sites": [["La", "4e", 0.1723, 0.1877, 0.0402], ["Si", "4e", 0.4724, 0.5542, 0.8199], ["P", "4e", 0.1601, 0.058, 0.4556], ["P", "4e", 0.3213, 0.71, 0.743], ["P", "4e", 0.3321, 0.526, 0.3986]], "relaxed_in": "r²SCAN", "starting_structure": "a calculated one from the Open Quantum Materials Database"}, "ground_state": {"method": "r²SCAN", "program": "dft", "energy_above_hull_meV_per_atom": 5, "band_gap_eV": 0.96, "magnetic_order": "none"}, "notes_on_the_results": {"notes": ["Spin–orbit coupling doesn't change the gap in r²SCAN on this structure, and so is taken not to change HSE06's.", "The remaining notes are on the crystal's structure and ground state.", "The crystal lies 5 meV per atom above another structure of this formula, one from the Materials Project in space group Pna2_1."]}, "run_times": {"this_property": ["HSE06 single point with band energies (20 atoms, 54 k-points, bands at 5 k-points): 3.5 min on 32 vCPUs (Intel Xeon).", "r²SCAN+SOC single point with band energies (20 atoms, 36 k-points, with a search for the band edges): 8.7 min on 16 vCPUs (AMD EPYC).", "Together these used 4.2 vCPU-hours.", "Of these, the runs added for a study of the band edges with spin–orbit coupling used 2.3 vCPU-hours."]}}